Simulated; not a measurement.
{"fragment": "CH2NH", "formula": "CH3N", "face": "CoSi₂(110)", "about": "Part of a network of reactions for the thermal atomic layer deposition of CoSi2 on itself. The slab was cut from the crystal at rev-vdW-DF2's lattice (a = 5.349 Å), and is 7.6 Å thick, with its lowest 60% of atoms held and Co and Si outermost. In rev-vdW-DF2 its surface energy is 16% above that of the lowest face that was tried, (111), at chemical potentials midway between those of the film's equilibria with its two neighbouring solids. In rev-vdW-DF2's tests of this slab with Cl, CO and an adatom, a finer k-mesh than the energies' moved an energy of adsorption by up to 0.03 eV (1.8%), a wider cell (where the site was the same) by 0.02 eV (1.3%), and more held layers by 0.03 eV (1.8%), where the percentages are of those energies' mean size.", "method": "Plane-wave PAW DFT. rev-vdW-DF2 made the structures and vibrations, from starts that learned potentials proposed, and r²SCAN+rVV10, optB88-vdW and RPBE are single points on those structures. optB88-vdW is close kin to rev-vdW-DF2, so their agreement shows little, and RPBE has no dispersion, so it binds large fragments too weakly. A star marks what is adsorbed. Each fragment is alone in its cell on a clean face, where a film that grows is crowded and rough. Energies are electronic, with no zero-point energy unless they say so. The slab is Co30Si60, with its lowest 54 atoms held, in a cell of 1.21 nm² by 22.5 Å, with a dipole correction. Its k-mesh is 2×2 shifted for structures and 3×3 shifted for energies, which are extrapolated from a Gaussian smearing of 0.2 eV. Each energy had a search for lower electronic states. rev-vdW-DF2's also tested for a magnet, and the other methods have spin only where it found one. Free molecules and solids were relaxed in rev-vdW-DF2 too, in cells and meshes of their own, and each method has one cutoff for them and the slab. Atoms count as bonded within 1.22 times the sum of their covalent radii plus 0.1 Å, and hollows of different stacking aren't told apart. Wavenumbers are with the slab held still, so by the reduced mass the stretch of a bond to one of its atoms is too low, by up to about half where that atom is much the lighter.", "search": "The learned potential PET-MAD relaxed 40 starts, which were made by docking it at random sites. It then tried 16 changes to the lowest. Another learned potential relaxed 96 more starts. DFT relaxed 5 of the proposed structures.", "known_errors": ["Against 9 binding energies of H, O and small molecules on Ru, Rh and Ir, derived from measurements, the mean absolute error was 0.33 eV (29% of the mean size) in rev-vdW-DF2, 0.49 (43%) in r²SCAN+rVV10, 0.33 (29%) in optB88-vdW and 0.29 (25%) in RPBE. In rev-vdW-DF2, all of them were too strong. RPBE's error is mostly that of NH₃ and two alkanes, which it binds too weakly or not at all. In rev-vdW-DF2, 7 differences between them of over 0.2 eV (0.61 on average) were 25% off, and 100% had the right sign. So rev-vdW-DF2 missed our pass mark (0.2 eV and 25%, with differences under 50% off and 85% right in sign). Trends between faces are barely tested. No measured case had a halogen, a precursor or a large ligand, or was on Mo or a compound.", "A random 75 early fragments were searched again, about three times as hard and from another seed. In rev-vdW-DF2 that found a state over 0.1 eV lower (3% of a mean formation energy) in 6 of them, by at most 0.8 eV. The larger ones among them had had about 50 to 65 starts on PET-MAD, where later ones have 112."], "adsorption_energy_eV": {"reaction": "CH2NH(g) → CH2NH*", "rev-vdW-DF2": -1.94, "r²SCAN+rVV10": -2.16, "optB88-vdW": -2.0, "RPBE": -1.32, "range": "0.84 eV, 45% of their mean size (0.22 eV without RPBE)", "signs": "agree"}, "formation_energy_eV": {"reaction": "CH4(g) + NH3(g) → CH2NH* + 2 H2(g)", "rev-vdW-DF2": 0.47, "r²SCAN+rVV10": 0.53, "optB88-vdW": 0.35, "RPBE": 1.14, "range": "0.79 eV, 127% of their mean size (0.18 eV without RPBE)", "signs": "agree"}, "desorption": {"about": "Whole, by detailed balance with an ideal gas, assuming that every collision sticks with no barrier, on 15 sites a nm². It may react sooner. The adsorbate's atoms vibrate harmonically on a rigid slab, with imaginary modes and those under 50 cm⁻¹ raised to that, which understates the entropy of what is loosely bound.", "°C": [200, 300, 400], "rev-vdW-DF2_zero_point_change_on_adsorbing_eV": 0.06, "free_energy_of_adsorption_at_10_Pa_eV": {"rev-vdW-DF2": [-0.63, -0.37, -0.11], "r²SCAN+rVV10": [-0.85, -0.59, -0.33], "optB88-vdW": [-0.69, -0.43, -0.17], "RPBE": [-0.01, 0.25, 0.51]}, "log10_rate_constant_per_s": {"rev-vdW-DF2": [-2.6, 0.9, 3.3], "r²SCAN+rVV10": [-4.9, -1.0, 1.6], "optB88-vdW": [-3.2, 0.3, 2.8], "RPBE": [4.0, 6.3, 7.9], "range": [8.9, 7.3, 6.3], "range_without_RPBE": [2.3, 1.9, 1.7]}}, "in_rev-vdW-DF2": {"bonded": "C to 1 Si; N to 1 Si", "bonds_to_the_slab_Å": {"C1–Si(s)": [1.94], "N4–Si(s)": [1.73]}, "own_bonds_Å": {"C1–H2": 1.11, "C1–H3": 1.11, "C1–N4": 1.45, "N4–H5": 1.02}, "bader_charge_e": -1.28, "bader_charges_e": {"C1": -0.27, "H2": 0.02, "H3": 0.03, "N4": -1.43, "H5": 0.38}, "work_function_eV": {"clean": 5.09, "with_it": 4.69}, "largest_move_of_a_slab_atom_Å": 0.33, "wavenumbers_cm-1": "102 149 306 353 516 626 676 1050 1100 1128 1286 1406 2867 2909 3426", "poses_and_their_eV_above_it_on_the_structures_mesh": [["C to 1 Si; N to 1 Si", 0.0], ["C to 1 Si; N to 1 Si", 0.04], ["C to 1 Co; N to 1 Co and 1 Si", 0.11], ["C to 1 Co and 1 Si; N to 1 Co and 1 Si", 0.33], ["C to 1 Co and 1 Si; N to 2 Si", 0.37]], "structure_Å": "C1 0.00 0.00 1.73; H2 -0.06 -0.97 2.27; H3 -0.60 0.74 2.30; N4 1.37 0.43 1.54; H5 1.95 0.55 2.37; Si(s) -0.80 -0.25 -0.01; Si(s) 2.05 0.55 -0.05"}, "run_times": ["a search for a fragment's poses with the learned potential PET-MAD (95 atoms): 292 s on 16 vCPUs (AMD EPYC).", "relaxations with a learned potential, and not DFT (95 atoms): 13 s on one shared H100.", "rev-vdW-DF2 relaxation of a slab, 6 runs (90 to 95 atoms): 25 to 191 s each on 16 vCPUs (AMD EPYC, Intel Xeon).", "rev-vdW-DF2 single point on a slab, with a search for lower electronic states, 3 runs (90 to 95 atoms): 28 to 357 s each on 16 vCPUs (AMD EPYC, Intel Xeon).", "r²SCAN+rVV10 single point on a slab, with a search for lower electronic states, 2 runs (90 to 95 atoms): 170 to 234 s each on 16 vCPUs (AMD EPYC, Intel Xeon).", "optB88-vdW single point on a slab, with a search for lower electronic states, 2 runs (90 to 95 atoms): 46 to 101 s each on 16 vCPUs (Intel Xeon).", "RPBE single point on a slab, with a search for lower electronic states, 2 runs (90 to 95 atoms): 47 to 50 s each on 16 vCPUs (Intel Xeon).", "rev-vdW-DF2 force constants of an adsorbate by finite differences in the DFT code (95 atoms): 490 s on 16 vCPUs (AMD EPYC)."]}